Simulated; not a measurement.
{"formula": "KNaMn2Cl6", "space_group": "C2/c", "property": "relaxed structure and formation energy", "method": {"name": "r²SCAN+U+rVV10 (U = 1.7 eV on Mn)", "program": "dft", "known_error": "On oxides and halides with a U in our tests, it missed measured formation enthalpies by 0.03 eV per atom and volumes by 2% on average. Its competing phases and elements may have used any of our builds. Put on one zero, their energies agreed within 0.13 meV per atom in nine of ten, but about one magnetic run in fifty ended in another state."}, "notes": ["A learned potential took the relaxation's first steps, and DFT finished it. No distortion of lower symmetry was looked for, except any that an order of spins or orbitals brings, so the crystal may be unstable against one.", "The hull is built from a list of measured and predicted phases of these elements, in the same method. Most of those were relaxed by a learned potential and then loosely by DFT, which in a few left the potential's cell as it was.", "The energies of the metals with a U, and of O₂, F₂ and Cl₂, each have a shift that is fitted to measured formation enthalpies.", "A label such as Cl1 counts that element's sites, in the structure's order.", "The formation energy is relative to bcc K, bcc Na, Mn's fitted energy and Cl₂'s fitted energy.", "Our list of phases has no other structure of this formula, so none was compared.", "In our tests on five chlorides and bromides, the gap in r²SCAN with a U was up to 1.5 eV too narrow.", "r²SCAN+U+rVV10 can choose the wrong magnetic order, or give one to a crystal that really has none."], "structure": {"cell": {"a": 12.883, "b": 12.67, "c": 6.942, "beta": 98.13}, "sites": [["K", "4e", 0, 0.0929, 0.25], ["Na", "4e", 0, 0.7251, 0.25], ["Mn", "8f", 0.1908, 0.4129, 0.2898], ["Cl", "8f", 0.1197, 0.2722, 0.1031], ["Cl", "8f", 0.1255, 0.1023, 0.6562], ["Cl", "8f", 0.1358, 0.4269, 0.6103]], "relaxed_in": "r²SCAN+U+rVV10 (U = 1.7 eV on Mn)", "before_relaxation": {"source": "a calculated one from the Alexandria database", "space_group": "C2/c", "cell": {"a": 13.227, "b": 13.037, "c": 7.063, "beta": 99.43}, "sites": [["K", "4e", 0, 0.098, 0.25], ["Na", "4e", 0, 0.7186, 0.25], ["Mn", "8f", 0.197, 0.4155, 0.2819], ["Cl", "8f", 0.1178, 0.2797, 0.1077], ["Cl", "8f", 0.1244, 0.1011, 0.6659], ["Cl", "8f", 0.1453, 0.4306, 0.5966]]}}, "values": {"formation_energy_eV_per_atom": -1.782, "energy_above_hull_meV_per_atom": 87, "band_gap_eV": 4.71, "gap_is_direct": true, "least_direct_gap_eV": 4.71, "density_g_per_cm3": 2.28, "volume_Å3_per_atom": 28.05, "magnetic_order": "antiferromagnetic", "kind_of_order_is_decided_in_this_method": true, "net_moment_μB_per_formula_unit": 0.0, "dimensions_of_bonding": 3, "is_polar": false, "nearest_neighbours_Å": {"Mn–Cl": 2.32, "Na–Cl": 2.7, "K–Cl": 3.0}, "neighbours": {"K": "6 Cl (2 at 3.00, 2 at 3.05 and 2 at 3.07 Å) [KCl₆ octahedron, angles 73 to 103°]", "Na": "6 Cl (2 at 2.70, 2 at 2.85 and 2 at 2.86 Å) [NaCl₆ octahedron, angles 80 to 95°]", "Mn": "4 Cl at 2.32 to 2.44 Å [MnCl₄ tetrahedron, angles 106 to 115°]", "Cl1": "1 Mn at 2.32 Å, 1 Na at 2.70 Å and 1 K at 3.00 Å", "Cl2": "1 Mn at 2.35 Å, 1 Na at 2.85 Å and 2 K at 3.05 and 3.07 Å", "Cl3": "2 Mn at 2.43 and 2.44 Å (115° apart) and 1 Na at 2.86 Å"}, "lowest_mixture_of_other_formulas": [{"formula": "KMnCl3", "space_group": "Pnma", "share_of_atoms": 0.5, "formation_energy_eV_per_atom": -1.919, "structure_is_from": "the Materials Project"}, {"formula": "MnCl2", "space_group": "R-3m", "share_of_atoms": 0.25, "formation_energy_eV_per_atom": -1.635, "structure_is_from": "the Materials Project"}, {"formula": "Na6MnCl8", "space_group": "Fm-3m", "share_of_atoms": 0.25, "formation_energy_eV_per_atom": -2.003, "structure_is_from": "the Materials Project"}], "energy_above_that_mixture_meV_per_atom": 87}, "notes_on_the_results": {"notes": ["Through its 6 Cl, Na shares corners with 8 Mn. Through its 4 Cl, Mn shares corners with 4 Na and 2 Mn (Mn–Cl–Mn 115°). That count leaves out K.", "Occupations of the d shells' natural orbitals, out of 1 for each spin, with U = 1.7 eV on Mn: Mn, majority 1.00 × 2, 0.99 × 3 and minority 0.08, 0.07, 0.06, 0.03 × 2.", "The band gap is direct, at Γ."]}, "run_times": {"relaxation_and_ground_state": ["The learned potential PET-OMat, first guess at the structure, which DFT may not use (20 atoms): 15 s on 4 vCPUs (AMD EPYC).", "r²SCAN+U+rVV10 single point, 11 runs (spin-polarised): from 9 s (40 atoms, 6 k-points, light settings) to 41 s (20 atoms, 75 k-points) on 16 vCPUs (Intel Xeon), summing to 3.3 min.", "r²SCAN+U+rVV10 single point, 3 runs (20 atoms, 12 k-points, spin-polarised, light settings): 17 to 24 s each on 4 vCPUs (Intel Xeon), summing to 61 s.", "r²SCAN+U+rVV10 relaxation (20 atoms, 24 k-points, spin-polarised, 6 steps): 24 s on 16 vCPUs (Intel Xeon).", "r²SCAN+U+rVV10 single point with band energies, 2 runs (20 atoms, 75 k-points, spin-polarised): 24 s (bands at 9 k-points) and 1.9 min (bands at 92 k-points) on 16 vCPUs (Intel Xeon).", "Together these used 1.7 vCPU-hours."]}}